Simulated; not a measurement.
{"formula": "SrCuSF", "space_group": "P4/nmm", "property": "effective masses", "method": {"name": "r²SCAN without spin–orbit coupling or phonons, as the bare bands' conductivity masses, averaged over each edge's carriers at 300 K", "program": "The DFT code and BoltzTraP2 26.3.1", "known_error": "In our tests against HSE06 with spin–orbit coupling, r²SCAN's mean masses were 8% off for the electrons of 12 semiconductors and 13% off for the holes of nine, which were mostly too light."}, "notes": ["A carrier's mass is the harmonic mean over directions.", "The distance to the next band is the least at one k-point, among the states within 0.1 eV of the edge.", "Spin–orbit coupling splits a degenerate valence top, and can make the holes' density-of-states mass lighter.", "Values are capped at 50 mₑ. A heavier mass is only rough, and the interpolation's noise can make it far too light.", "The remaining notes are on the crystal's structure and ground state.", "r²SCAN puts Cu's and Ag's filled d levels too high, so such a compound's gap is typically 0.6 to 1.1 eV too narrow, and can close."], "structure": {"origin_choice": 2, "cell": {"a": 3.935, "c": 8.663}, "sites": [["Sr", "2c", 0.25, 0.25, 0.3308], ["Cu", "2a", 0.75, 0.25, 0], ["S", "2c", 0.25, 0.25, 0.8396], ["F", "2b", 0.75, 0.25, 0.5]], "relaxed_in": "r²SCAN", "starting_structure": "a calculated one from the Materials Project"}, "values": {"electron_mass_mₑ": 0.37, "electron_masses_by_direction_mₑ": {"in the ab plane": 0.34, "along c": 0.48}, "electron_density_of_states_mass_mₑ": 0.37, "effective_density_of_conduction_states_at_300_K_per_cm3": 5.5e+18, "conduction_bottom_at": "Γ", "distance_to_the_next_conduction_band_eV": 0.49, "hole_mass_mₑ": 1.4, "hole_masses_by_direction_mₑ": {"in the ab plane": 0.92, "along c": "over 50"}, "hole_density_of_states_mass_mₑ": 4.6, "effective_density_of_valence_states_at_300_K_per_cm3": 2.5e+20, "valence_top_at": "Γ", "distance_to_the_next_valence_band_eV": 0.0}, "ground_state": {"method": "r²SCAN", "program": "dft", "energy_above_hull_meV_per_atom": 0, "magnetic_order": "none"}, "notes_on_the_results": {"notes": ["Holes, whose edge lies at Γ: 0.92 mₑ in the ab plane and 190 along c, with a harmonic mean of 1.37. Their density-of-states mass, with all bands and valleys, is 4.58 mₑ. Two bands meet at the edge."]}, "run_times": {"this_property": ["r²SCAN single point with band energies, 5 runs (8 atoms, 64 k-points): from 3 s (bands at 1 k-point) to 20 s (bands at 222 k-points) on 4 vCPUs, summing to 53 s.", "r²SCAN single point with band energies, 2 runs (8 atoms, 64 k-points, bands at 320 k-points): 8 to 10 s each on 16 vCPUs.", "BoltzTraP2, band interpolation and Boltzmann transport (8 atoms, 3 bands, 524 irreducible k-points): 15 s on 4 vCPUs (Intel Xeon).", "Together these used 9.3 vCPU-minutes."]}}